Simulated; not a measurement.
{"formula": "Mg3Ag2Zn2Ga4", "space_group": "P-3m1", "property": "plasma frequency and Fermi velocity", "method": {"name": "r²SCAN", "program": "The DFT code and BoltzTraP2 26.3.1", "known_error": "In our tests on 28 metals, its plasma frequencies missed the measured ones by 13% in the median and were mostly too high, most of all in the magnets Fe and FeSn, at 1.7 and 2.6 times the measured."}, "notes": ["BoltzTraP2 interpolated the bands from 119 irreducible k-points. The sums over the Fermi surface are at 300 K, without spin–orbit coupling. The plasma frequency is Drude's, unscreened. All electrons are taken to have one mean free path λ, which isn't calculated. Correlations that make electrons heavier are left out."], "caution": "The crystal's structure or ground state is in some doubt; see the notes after the results.", "structure": {"cell": {"a": 4.37, "c": 12.202}, "sites": [["Mg", "1a", 0, 0, 0], ["Mg", "2c", 0, 0, 0.2646], ["Ag", "2d", "1/3", "2/3", 0.0912], ["Zn", "2d", "1/3", "2/3", 0.635], ["Ga", "2d", "1/3", "2/3", 0.4249], ["Ga", "2d", "1/3", "2/3", 0.8488]], "relaxed_in": "r²SCAN", "starting_structure": "a calculated one from the Alexandria database"}, "values": {"plasma_frequency_eV": 6.0, "rms_fermi_velocity_1e5_m_per_s": 9.17, "resistivity_times_mean_free_path_1e-16_ohm_m2": 13.2, "lowest_plasma_frequency_eV": 5.1, "highest_plasma_frequency_eV": 6.41, "resistivity_times_mean_free_path_along_best_axis_1e-16_ohm_m2": 11.8, "resistivity_times_mean_free_path_along_worst_axis_1e-16_ohm_m2": 17.3}, "ground_state": {"method": "r²SCAN", "program": "dft", "energy_above_hull_meV_per_atom": 73, "magnetic_order": "none"}, "notes_on_the_results": {"notes": ["The plasma frequency is 6.41 eV in the ab plane and 5.10 along c, with a root mean square of 6.00. On their own k-mesh, these sums have 0.30 states per eV and atom at the Fermi level.", "The resistivity times λ is 11.8 × 10⁻¹⁶ Ω m² in the ab plane and 17.3 along c, with a harmonic mean of 13.2.", "The remaining notes are on the crystal's structure and ground state.", "The crystal's relaxation moved far from the starting structure."]}, "run_times": {"this_property": ["r²SCAN single point with band energies (11 atoms, 243 k-points, bands at 54 k-points): 10 s on 4 vCPUs (AMD EPYC).", "r²SCAN single point with band energies, 2 runs (11 atoms, 243 k-points): 10 s (bands at 320 k-points) and 14 s (bands at 119 k-points) on 16 vCPUs (AMD EPYC).", "BoltzTraP2, band interpolation and Boltzmann transport, 2 runs (11 atoms, 9 bands): 13 s (54 irreducible k-points) and 17 s (119 irreducible k-points) on 4 vCPUs (Intel Xeon).", "Together these used 9.1 vCPU-minutes."]}}